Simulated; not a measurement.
{"formula": "C18H10CuN4O4", "space_group": "P-1", "property": "surface energy and band edges", "of": {"face": "(0 1 -1)", "termination": "H (out of CuCONH), with CH at 0.52 Å, CH (out of C2H) at 0.80 Å, C (out of C2H) at 0.97 Å, N at 1.50 Å, C at 1.70 Å, CuCON (out of CuCONH) at 1.94 Å and C at 2.22 Å beneath it as cut"}, "method": {"name": "r²SCAN+rVV10 on a slab, with HSE06 for the band edges that are marked so", "program": "dft", "known_error": "Magnets with a gap are untested, and on ten faces of other crystals ionisation energies were on average 0.8 eV too low in r²SCAN and 0.4 eV off in HSE06, and up to 1.7 and 1.1 too low."}, "notes": ["The slab was started in the crystal's magnetic order, and no other was tried at the face.", "The band edges are the crystal's own, and leave out the face's states in the gap.", "Layers, chains or molecules can stay where the learned potential left them, with forces under the limit, so the outer atoms' moves are unsure.", "The moments are sizes, for each element's outermost atoms, however deep those lie. Each is within a sphere whose radius is about 0.4 of its atom's shortest bond, so a change in that bond at the face changes the value by that alone.", "The cut isn't flat, but goes round some atoms.", "The cut breaks 2.1 Cu–O (2.10 Å) bonds per nm², for the two new faces together.", "The slab's atoms weren't shaken in DFT, so any distortion that orders the orbitals at the face may have been missed. In our tests with a U on six faces whose ions have a choice of orbitals, shaking lowered two surface energies, by 12 and 23%.", "The slab is bare and stoichiometric. A learned potential (PET-OMat) chose its cut and starting positions, from which r²SCAN+rVV10 relaxed it, with its middle held. A reconstruction may have been missed.", "The remaining notes are on the crystal's structure and ground state.", "r²SCAN binds monovalent Cu in oxides too weakly against divalent Cu and the metal, by about 0.1 eV for each Cu atom in our test against measurement. So it makes Cu₂O unstable against CuO and Cu, though the real one is stable.", "Without a U, the gap in r²SCAN+rVV10 of a compound with moments on an open d shell can be several times too narrow.", "r²SCAN+rVV10 can choose the wrong magnetic order, or give one to a crystal that really has none."], "caution": "The crystal's structure or ground state is in some doubt; see the notes after the results.", "structure": {"cell": {"a": 6.726, "b": 8.203, "c": 13.699, "alpha": 103.65, "beta": 95.37, "gamma": 93.64}, "sites": [["Cu", "2i", 0.0989, 0.5311, 0.4053], ["C", "2i", 0.0162, 0.5798, 0.8034], ["C", "2i", 0.0199, 0.1969, 0.4484], ["C", "2i", 0.0175, 0.0829, 0.5174], ["C", "2i", 0.0306, 0.7187, 0.9834], ["C", "2i", 0.0506, 0.8504, 0.1502], ["C", "2i", 0.1266, 0.0752, 0.8688], ["C", "2i", 0.1148, 0.6097, 0.9012], ["C", "2i", 0.1488, 0.2071, 0.0354], ["C", "2i", 0.169, 0.3492, 0.2151], ["C", "2i", 0.2567, 0.4128, 0.7361], ["C", "2i", 0.2518, 0.2416, 0.137], ["C", "2i", 0.2908, 0.5313, 0.9145], ["C", "2i", 0.3614, 0.4304, 0.8317], ["C", "2i", 0.3795, 0.7953, 0.406], ["C", "2i", 0.4295, 0.1721, 0.1622], ["C", "2i", 0.4242, 0.3259, 0.3346], ["C", "2i", 0.485, 0.7847, 0.7385], ["C", "2i", 0.4976, 0.043, 0.5477], ["O", "2i", 0.0197, 0.8547, 0.6435], ["O", "2i", 0.0721, 0.356, 0.4938], ["O", "2i", 0.32, 0.7094, 0.4671], ["O", "2i", 0.338, 0.7555, 0.3128], ["N", "2i", 0.0885, 0.4847, 0.7221], ["N", "2i", 0.1286, 0.7479, 0.0768], ["N", "2i", 0.2261, 0.1028, 0.9599], ["N", "2i", 0.2558, 0.3901, 0.3113], ["H", "2i", 0.0442, 0.1373, 0.5982], ["H", "2i", 0.1848, -0.0091, 0.8067], ["H", "2i", 0.1293, 0.8743, 0.2258], ["H", "2i", 0.3114, 0.3396, 0.6689], ["H", "2i", 0.3667, 0.5535, 0.9903], ["H", "2i", 0.3462, 0.8313, 0.7144], ["H", "2i", 0.4109, -0.009, 0.5979], ["H", "2i", 0.4961, 0.0867, 0.1036], ["H", "2i", 0.497, 0.3666, 0.8371], ["H", "2i", 0.4885, 0.36, 0.4131]], "relaxed_in": "r²SCAN+rVV10", "starting_structure": "a measured one from the Crystallography Open Database", "slab": {"atoms": 222, "thickness_A": 23.1, "surface_cell": {"a": 6.73, "b": 14.21, "gamma": 82.7}}}, "values": {"surface_energy_J_per_m2": 0.25, "ionisation_energy_eV": 5.56, "electron_affinity_eV": 3.89, "ionisation_energy_hse06_eV": 6.53, "electron_affinity_hse06_eV": 2.94, "gap_at_face_eV": 1.56, "empty_surface_states_below_conduction_bottom_eV": 0.1, "tensile_surface_stress_averaged_over_directions_N_per_m": 0.1, "outer_atoms_move_out_from_slab_middle_A": {"H": -0.04}, "moment_within_spheres_of_topmost_atoms_μB": {"Cu": 0.61}, "their_moment_within_spheres_in_the_crystal_μB": {"Cu": 0.66}}, "ground_state": {"method": "r²SCAN+rVV10", "program": "dft", "energy_above_hull_meV_per_atom": 247, "magnetic_order": "antiferromagnetic"}, "notes_on_the_results": {"notes": ["The remaining notes are on the crystal's structure and ground state.", "The crystal's relaxation moved far from the starting structure."]}, "run_times": {"this_property": ["The learned potential PET-OMat, first guess at the structure, which DFT may not use (74 atoms): 42 s on 4 vCPUs (Intel Xeon).", "The learned potential PET-OMat, screening and relaxations of candidate slabs, 8 runs: from 9 s (at most 96 atoms) to 14 min (at most 200 atoms, 1 face) on 16 vCPUs, summing to 49 min.", "r²SCAN+rVV10 relaxation in a fixed cell, 4 runs (spin-polarised, cell with vacuum): from 2.1 min (148 atoms, 3 k-points, 11 steps) to 8.8 min (148 atoms, 6 k-points, 16 steps) on 16 vCPUs, summing to 24 min.", "r²SCAN+rVV10 single point, 15 runs (spin-polarised): from 60 s (148 atoms, 6 k-points, cell with vacuum) to 26 min (222 atoms, 28 k-points, cell with vacuum) on 16 vCPUs, summing to 70 min.", "r²SCAN+rVV10 single point (222 atoms, 28 k-points, spin-polarised, cell with vacuum): 24 min on 32 vCPUs (Intel Xeon).", "r²SCAN+rVV10 single point with band energies, 3 runs (spin-polarised): from 65 s (74 atoms, 12 k-points, bands at 1 k-point) to 15 min (222 atoms, 6 k-points, bands at 17 k-points, cell with vacuum) on 16 vCPUs (Intel Xeon), summing to 24 min.", "HSE06 single point with band energies (74 atoms, 12 k-points, bands at 6 k-points, spin-polarised): 98 s on 32 vCPUs (AMD EPYC).", "HSE06 single point, 2 runs (148 atoms, 2 k-points, spin-polarised, cell with vacuum): 5.5 to 5.8 min each on 16 vCPUs (Intel Xeon).", "Together these used 61 vCPU-hours.", "These runs were for 4 cuts of its faces together."]}}